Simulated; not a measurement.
{"formula": "CeRhIrGe2", "space_group": "P4/nmm", "property": "relaxed structure and formation energy", "method": {"name": "r²SCAN", "program": "dft", "known_error": "On alloys and other crystals with few anions or none in our tests, it missed measured formation enthalpies by 0.05 eV per atom and volumes by 1.5% on average. Its competing phases and elements may have used any of our builds. Put on one zero, their energies agreed within 0.13 meV per atom in nine of ten, but about one magnetic run in fifty ended in another state."}, "notes": ["A learned potential took the relaxation's first steps, and DFT finished it. No distortion of lower symmetry was looked for, except any that an order of spins or orbitals brings, so the crystal may be unstable against one.", "The values with spin–orbit coupling rest on a further run, with no atom moved and the spins started along c. All the others leave it out.", "The hull is built from a list of measured and predicted phases of these elements, in the same method. Most of those were relaxed by a learned potential and then loosely by DFT, which in a few left the potential's cell as it was.", "In our tests the cohesive energies of 22 transition metals missed by 0.4 eV per atom on average, and a compound carries its elements' errors in proportion.", "The states at the Fermi level are averaged over about 0.1 eV.", "A label such as Ge1 counts that element's sites, in the structure's order.", "The formation energy is relative to fcc Ce, fcc Rh, fcc Ir and diamond Ge.", "Our list of phases has no other structure of this formula, so none was compared.", "r²SCAN leaves the 4f electron of trivalent Ce at the Fermi level, which can make an insulator a metal. A partly filled 4f shell has several states in r²SCAN, and a calculation can end in one that is up to 0.1 eV per atom above the lowest.", "r²SCAN can give a metal moments that are too large, or that the real one lacks, and can choose the wrong order.", "The moment on Ce is the spin alone, without the orbital moment, which opposes the spin and is usually larger."], "caution": "Some of these results are doubtful; see the notes after them.", "values": {"formation_energy_eV_per_atom": -0.904, "energy_above_hull_meV_per_atom": 0, "cohesive_energy_eV_per_atom": 5.76, "band_gap_eV": 0.0, "states_at_fermi_level_per_eV_per_atom": 0.66, "unenhanced_sommerfeld_coefficient_mJ_per_K2_per_mol_of_atoms": 1.55, "density_g_per_cm3": 10.55, "volume_Å3_per_atom": 18.27, "magnetic_order": "antiferromagnetic", "kind_of_order_is_decided_in_this_method": false, "net_moment_μB_per_formula_unit": 0.0, "formation_energy_with_spin_orbit_eV_per_atom": -0.902, "band_gap_with_spin_orbit_eV": 0.0, "states_at_fermi_level_with_spin_orbit_per_eV_per_atom": 0.7, "dimensions_of_bonding": 3, "is_polar": false, "nearest_neighbours_Å": {"Ir–Ge": 2.44, "Rh–Ge": 2.49, "Ce–Ir": 3.23}, "neighbours": {"Ce": "4 Ir at 3.23 Å, 8 Ge (4 at 3.23 and 4 at 3.29 Å) and 4 Rh at 3.35 Å [1 more Ge at 3.86 Å]", "Rh": "4 Ge at 2.49 Å, 4 Rh at 3.02 Å and 4 Ce at 3.35 Å", "Ir": "5 Ge (1 at 2.44 and 4 at 2.49 Å) and 4 Ce at 3.23 Å", "Ge1": "4 Ir at 2.49 Å, 4 Ge at 3.02 Å and 4 Ce at 3.23 Å", "Ge2": "1 Ir at 2.44 Å, 4 Rh at 2.49 Å and 4 Ce at 3.29 Å [1 more Ce at 3.86 Å]"}, "shortest_distances_of_other_pairs_Å": {"Ir–Ir": 3.96}, "lowest_mixture_of_other_formulas": [{"formula": "Ce2RhIr3Ge4", "space_group": "P-4m2", "share_of_atoms": 0.667, "formation_energy_eV_per_atom": -0.884, "structure_is_from": "Alexandria"}, {"formula": "CeRh2Ge2", "space_group": "I4/mmm", "share_of_atoms": 0.333, "formation_energy_eV_per_atom": -0.933, "structure_is_from": "the Materials Project"}], "energy_above_that_mixture_meV_per_atom": -4}, "structure": {"origin_choice": 2, "cell": {"a": 4.273, "c": 10.004}, "sites": [["Ce", "2c", 0.25, 0.25, 0.2573], ["Rh", "2a", 0.75, 0.25, 0], ["Ir", "2c", 0.25, 0.25, 0.6283], ["Ge", "2b", 0.75, 0.25, 0.5], ["Ge", "2c", 0.25, 0.25, 0.8718]], "relaxed_in": "r²SCAN", "before_relaxation": {"source": "a guess, made by putting other elements into another crystal's structure, and relaxing or resizing it with learned potentials", "space_group": "P4/nmm", "origin_choice": 2, "cell": {"a": 4.253, "c": 10.075}, "sites": [["Ce", "2c", 0.25, 0.25, 0.2577], ["Rh", "2a", 0.75, 0.25, 0], ["Ir", "2c", 0.25, 0.25, 0.6296], ["Ge", "2b", 0.75, 0.25, 0.5], ["Ge", "2c", 0.25, 0.25, 0.8724]]}}, "notes_on_the_results": {"notes": ["The relaxed crystal is itself among the listed phases, one built by analogy with a form of CeNiRhGe₂.", "The magnetic order is undecided, since the lowest states are too close to rank with confidence."]}, "run_times": {"relaxation_and_ground_state": ["The learned potential PET-MAD, first guess at the structure, which DFT may not use (10 atoms): 13 s on 4 vCPUs (AMD EPYC).", "r²SCAN single point, 5 runs (10 atoms): from 5 s (192 k-points, light settings) to 10 s (192 k-points, spin-polarised, light settings) on 4 vCPUs (AMD EPYC), summing to 38 s.", "r²SCAN single point, 8 runs (spin-polarised): from 9 s (10 atoms, 486 k-points) to 68 s (20 atoms, 256 k-points) on 16 vCPUs, summing to 3.7 min.", "r²SCAN relaxation (10 atoms, 200 k-points, spin-polarised, 6 steps): 18 s on 16 vCPUs (Intel Xeon).", "r²SCAN single point with band energies (20 atoms, 256 k-points, bands at 205 k-points, spin-polarised): 2.6 min on 16 vCPUs (Intel Xeon).", "r²SCAN single point with density of states (20 atoms, 72 k-points, 576-point k-mesh for the density of states, spin-polarised): 81 s on 16 vCPUs (Intel Xeon).", "r²SCAN+SOC single point with density of states (20 atoms, 72 k-points, 576-point k-mesh for the density of states): 4.9 min on 16 vCPUs (Intel Xeon).", "Together these used 3.5 vCPU-hours."]}}